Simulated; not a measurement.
{"step": "BH2* → BH* + H*", "face": "Ir(111)", "about": "Part of a network of reactions for the thermal atomic layer deposition of Ir on itself. The slab was cut from the crystal at rev-vdW-DF2's lattice (a = 3.859 Å), and is 11.1 Å thick, with its lowest 67% of atoms held. In rev-vdW-DF2's tests of this slab with Cl, CO and an adatom, a finer k-mesh than the energies' moved an energy of adsorption by up to 0.02 eV (1.0%), a wider cell (where the site was the same) by 0.05 eV (2.3%), and more held layers by 0.06 eV (2.9%), where the percentages are of those energies' mean size.", "method": "Plane-wave PAW DFT in our DFT code. rev-vdW-DF2 made the structures and vibrations, from starts that learned potentials proposed, and r²SCAN+rVV10, optB88-vdW and RPBE are single points on those structures. optB88-vdW is close kin to rev-vdW-DF2, so their agreement shows little, and RPBE has no dispersion, so it binds large fragments too weakly. A star marks what is adsorbed. Each fragment is alone in its cell on a clean face, where a film that grows is crowded and rough. Energies are electronic, with no zero-point energy unless they say so. The slab is Ir96, with its lowest 64 atoms held, in a cell of 1.03 nm² by 27.5 Å, with a dipole correction. Its k-mesh is 2×2 shifted for structures and 3×3 shifted for energies, which are extrapolated from a Gaussian smearing of 0.2 eV. Each energy had a search for lower electronic states. rev-vdW-DF2's also tested for a magnet, and the other methods have spin only where it found one. Wavenumbers are with the slab held still, so by the reduced mass the stretch of a bond to one of its atoms is too low, by up to about half where that atom is much the lighter. Reactants and products are each at their lowest found, and apart, from runs that aren't among those timed here. Atoms count as bonded within 1.22 times the sum of their covalent radii plus 0.1 Å, and hollows of different stacking aren't told apart.", "search": "The learned potential PET-MAD began 18 scans and 40 guesses with the bonds half made, and refined the lowest, which it also tried at 24 other places. Another learned potential climbed from 32 copies of the lowest tops. DFT tried 2 of the lowest paths, and a lower one may exist. Moves between sites and conformers are taken to be faster than the step. One calculator jumped between all these structures, which is the likely cause of any warning on its trajectory's energy.", "known_errors": ["Against 15 barriers of small molecules on Ru, Rh, Ir and NiAl, derived from measurements (three are those of functionals that match molecular beams, one of them RPBE), the mean absolute error was 0.41 eV (46% of the mean size) in rev-vdW-DF2, 0.50 (55%) in r²SCAN+rVV10, 0.35 (39%) in optB88-vdW and 0.16 (18%) in RPBE. On average rev-vdW-DF2 put the 7 from the gas 0.56 eV (77%) too low, the 5 splittings on the surface 0.29 eV (31%) too low and the 3 recombinations 0.28 eV (22%) too high. In rev-vdW-DF2, 29 differences between them of over 0.2 eV (0.87 on average) were 58% off, and 86% had the right sign. So rev-vdW-DF2 missed our pass mark (0.2 eV and 25%, with differences under 50% off and 85% right in sign). RPBE met it. Trends between faces are barely tested. No measured case had a halogen, a precursor or a large ligand, or was on Mo or a silicide.", "A random 162 steps were searched again on PET-MAD alone, about three times as hard and from another seed. In rev-vdW-DF2 its top was over 0.1 eV lower (about 14% of a typical barrier) in 24, and that much higher in 11. Only 10 of the lower ones were converged saddles that lead to the products, and those were at most 0.5 eV lower.", "As a test of the program alone, VASP made r²SCAN+rVV10 single points on the same structures for 1099 steps of smaller fragments without spin. Its barriers differed from our DFT code's by a mean 0.004 eV (0.6% of their mean size), and by at most 0.03."], "outcome": "The top is a saddle that was converged on DFT's forces, with a negative curvature along its mode. DFT relaxations from its two sides gave the structures before and after it. Those could stop at 0.05 eV/Å, so either may be a shelf and no true minimum.", "top_above_the_reactants_eV": {"rev-vdW-DF2": 0.01, "r²SCAN+rVV10": 0.03, "optB88-vdW": 0.0, "RPBE": 0.0, "range": "0.03 eV, of values near zero (0.03 eV without RPBE)"}, "reaction_energy_eV": {"rev-vdW-DF2": -0.43, "r²SCAN+rVV10": -0.36, "optB88-vdW": -0.52, "RPBE": -0.5, "range": "0.16 eV, 35% of their mean size (0.16 eV without RPBE)", "signs": "agree"}, "rates": {"about": "By transition-state theory, at kT/h over the highest in free energy of the top and the two sides, with no tunnelling, diffusion or count of equivalent paths. Where two fragments meet, a constant is per site, and is to be multiplied by both coverages. The adsorbate's atoms vibrate harmonically on a rigid slab, with imaginary modes and those under 50 cm⁻¹ raised to that, which understates the entropy of what is loosely bound.", "°C": [200, 300, 400], "forward": {"rev-vdW-DF2_zero_point_change_to_the_top_eV": -0.02, "rev-vdW-DF2_prefactor_over_the_top_at_300_°C_per_s": "9.4e+12", "log10_rate_constant_per_s": {"rev-vdW-DF2": [13.0, 13.0, 13.1], "r²SCAN+rVV10": [12.8, 12.9, 12.9], "optB88-vdW": [13.0, 13.1, 13.1], "RPBE": [13.0, 13.1, 13.1], "range": [0.2, 0.2, 0.2], "range_without_RPBE": [0.2, 0.2, 0.2]}}, "backward": {"rev-vdW-DF2_zero_point_change_to_the_top_eV": -0.03, "rev-vdW-DF2_prefactor_over_the_top_at_300_°C_per_s": "3.7e+12", "log10_rate_constant_per_s": {"rev-vdW-DF2": [8.2, 9.0, 9.5], "r²SCAN+rVV10": [8.7, 9.4, 9.8], "optB88-vdW": [7.2, 8.2, 8.9], "RPBE": [7.4, 8.4, 9.0], "range": [1.5, 1.2, 0.9], "range_without_RPBE": [1.5, 1.2, 0.9]}}}, "in_rev-vdW-DF2": {"apart": {"BH2*": "B to 3 Ir; H to 1 Ir (×2)", "BH*": "B to 3 Ir", "H*": "H to 1 Ir"}, "along_the_path": {"before": {"eV_against_the_top_on_the_structures_mesh": -0.01, "parting_B1–H3_Å": 1.36, "bonded": "B to 3 Ir; H to 1 Ir (×2)"}, "top": {"eV_against_the_top_on_the_structures_mesh": 0.0, "parting_B1–H3_Å": 1.44, "bonded": "B to 3 Ir; H to 1 Ir"}, "after": {"eV_against_the_top_on_the_structures_mesh": -0.44, "parting_B1–H3_Å": 2.1, "bonded": "B to 3 Ir; H to 1 Ir"}}, "at_the_top": {"bonds_to_the_slab_Å": {"B1–Ir(s)": [2.06, 2.1, 2.1], "H3–Ir(s)": [1.72]}, "own_bonds_Å": {"B1–H2": 1.27, "B1–H3": 1.44}, "bader_charge_e": 0.16, "bader_charges_e": {"B1": 0.77, "H2": -0.4, "H3": -0.21}, "work_function_eV": {"clean": 5.75, "with_it": 5.52}, "d_band_centre_of_the_bonded_atoms_when_clean_eV": -2.13, "largest_move_of_a_slab_atom_Å": 0.11, "wavenumbers_cm-1": "467i 416 443 511 572 650 905 1728 2075", "structure_Å": "B1 0.00 0.00 1.35; H2 0.92 -0.60 2.00; H3 -0.02 1.37 1.78; Ir(s) -1.42 -0.78 0.08; Ir(s) 1.45 -0.80 0.06; Ir(s) 0.00 1.67 0.08"}}, "run_times": ["a search for a fragment's poses with the learned potential PET-MAD (99 atoms): 108 s on 16 vCPUs (AMD EPYC).", "a search for a step's saddles with the learned potential PET-MAD (99 atoms): 550 s on 16 vCPUs (AMD EPYC).", "rev-vdW-DF2 search for a saddle and its ends in our DFT code, with the learned potential PET-MAD choosing the steps (99 atoms): 628 s on 16 vCPUs (AMD EPYC).", "rev-vdW-DF2 relaxation of a slab in our DFT code (96 atoms): 58 s on 16 vCPUs (AMD EPYC).", "rev-vdW-DF2 single point on a slab in our DFT code, with a search for lower electronic states, 3 runs (96 to 99 atoms): 30 to 457 s each on 16 vCPUs (AMD EPYC).", "r²SCAN+rVV10 single point on a slab in our DFT code, with a search for lower electronic states, 2 runs (96 to 99 atoms): 206 to 209 s each on 16 vCPUs (AMD EPYC).", "optB88-vdW single point on a slab in our DFT code, with a search for lower electronic states, 2 runs (96 to 99 atoms): 52 to 75 s each on 16 vCPUs (AMD EPYC).", "RPBE single point on a slab in our DFT code, with a search for lower electronic states, 2 runs (96 to 99 atoms): 39 to 60 s each on 16 vCPUs (AMD EPYC).", "searches for saddles and their ends with a learned potential, and not DFT (99 atoms): 17 s on one shared H100.", "rev-vdW-DF2 force constants of an adsorbate by finite differences in our DFT code (99 atoms): 361 s on 16 vCPUs (AMD EPYC)."]}